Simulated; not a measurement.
{"formula": "Ti3V3Sb2", "space_group": "R32", "property": "altermagnetism and spin splitting", "method": {"name": "r²SCAN", "program": "dft", "known_error": "Its classing of a given order agreed with a second analysis for all 137 antiferromagnets in our tests, so it is as sure as the calculated order and structure."}, "notes": ["The values leave out spin–orbit coupling.", "The remaining notes are on the crystal's structure and ground state.", "r²SCAN can give a metal moments that are too large, or that the real one lacks, and can choose the wrong order."], "caution": "The crystal's structure or ground state is in some doubt; see the notes after the results.", "values": {"is_altermagnet": false, "largest_spin_moment_within_a_sphere_μB": 1.13}, "structure": {"cell": {"a": 7.208, "c": 8.737}, "sites": [["Ti", "9d", 0.7497, 0, 0], ["V", "9e", 0.2531, 0, 0.5], ["Sb", "6c", 0, 0, 0.2519]], "relaxed_in": "r²SCAN", "starting_structure": "a calculated one from the Open Quantum Materials Database"}, "ground_state": {"method": "r²SCAN", "program": "dft", "energy_above_hull_meV_per_atom": 53, "magnetic_order": "antiferromagnetic"}, "notes_on_the_results": {"notes": ["In the calculated order, spins are opposed in all of the V–V pairs at 3.08 Å and in 2/3 at 3.16 Å. The real crystal's pattern can be another.", "It isn't an altermagnet, since a translation takes one spin's atoms to the other's, which makes the two spins' bands the same at every k-point. None of the orders that were searched is one.", "The remaining notes are on the crystal's structure and ground state.", "In its magnetic order, a distortion strains the crystal by up to 0.2%, which is averaged out in the structure that is given."]}}